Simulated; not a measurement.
{"formula": "SrO", "space_group": "Fm-3m", "property": "the elastic constants, and the bulk, shear and Young's moduli", "method": {"name": "small strains, starting from the crystal as relaxed in vdW-DF-cx", "program": "VASP 6.6.1", "run_in": "vdW-DF-cx", "as_run": ["VASP strained the relaxed crystal, in vdW-DF-cx."], "in_general": "The cell is strained slightly along each independent direction, its atoms are relaxed, and the elastic constants are read from the stresses, in the ground state's own method and magnetic order. The moduli are Hill's means for a dense polycrystal at 0 K. They say how a perfect crystal gives at first, and nothing of when it yields or breaks. Our DFT code, VASP or ABINIT gives the forces and stresses, and our own scripts fit the constants to them. Outside our DFT code they also relax the atoms, and they correct VASP's stress for its cutoff."}, "notes": ["VASP strained the relaxed crystal, in vdW-DF-cx."], "values": {"bulk_modulus_in_GPa": 93, "shear_modulus_in_GPa": 60, "Young's_modulus_in_GPa": 147}, "structure": {"cell": {"a": 5.136}, "sites": [["Sr", "4a", 0, 0, 0], ["O", "4b", 0.5, 0.5, 0.5]], "relaxed_in": "vdW-DF-cx", "starting_structure": "a measured one from the Crystallography Open Database"}, "notes_on_the_results": {"notes": ["Elastic constants in GPa (atoms relaxed under strains of about 1%): C₁₁ = 188, C₁₂ = 45.8, C₄₄ = 53.1.", "A polycrystal, by Hill's mean: bulk modulus 93.1 GPa, shear modulus 59.6 GPa, Young's modulus 147 GPa, Poisson's ratio 0.24."]}, "run_times": {"this_calculation": ["The learned potential PET-OMat, finite-difference Hessian to precondition DFT's relaxation, 2 runs (2 atoms): 1 s each on 4 vCPUs (AMD EPYC).", "VASP, vdW-DF-cx relaxation in a fixed cell for the elastic constants, 2 runs (2 atoms, 8×8×8 k-mesh, 1 step): 19 to 37 s each on 16 vCPUs (AMD EPYC).", "Together these used 15 vCPU-minutes."]}}